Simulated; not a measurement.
{"formula": "Tb(NO3)3", "space_group": "P2_1/c", "property": "band gap", "method": {"name": "HSE06, without phonons or spin–orbit coupling", "program": "our DFT code", "known_error": "In our tests on crystals other than halides to which it gave 4 to 6 eV, HSE06 missed 14 measured band gaps by 0.4 eV on average, nearly always too narrow, and 28 edges of absorption by as much, either way."}, "notes": ["The nitrate ion also absorbs light near 4.1 eV, by an excitation within the ion, which a band gap leaves out (in water at 303 nm: Holliman et al., 2017, Sci. Rep. 7, 11105).", "Real 4f levels can lie within the gap, and absorb light below it.", "The remaining notes are on the crystal's structure and ground state.", "Tb is calculated as trivalent, with its 4f electrons held in the core, so their moment and levels are left out. Its PAW file is pslibrary's, regenerated with an added f projector that was set by agreement with VASP."], "structure": {"cell": {"a": 10.869, "b": 6.116, "c": 9.584, "beta": 93.12}, "sites": [["Tb", "4e", 0.2381, 0.1782, 0.2109], ["N", "4e", 0.0073, 0.1118, 0.6715], ["N", "4e", 0.2897, 0.7291, 0.1944], ["N", "4e", 0.3845, 0.2144, 0.9689], ["O", "4e", 0.0471, 0.2364, 0.5805], ["O", "4e", 0.0778, 0.0698, 0.777], ["O", "4e", 0.0978, 0.5345, 0.8422], ["O", "4e", 0.2224, 0.6788, 0.601], ["O", "4e", 0.2655, 0.2299, 0.9564], ["O", "4e", 0.3148, 0.5317, 0.1864], ["O", "4e", 0.3327, 0.6585, 0.7944], ["O", "4e", 0.4296, 0.1546, 0.0841], ["O", "4e", 0.4432, 0.2391, 0.3677]], "relaxed_in": "r²SCAN+rVV10", "starting_structure": "a calculated one from the Materials Project"}, "values": {"band_gap_eV": 5.35, "gap_type": "direct", "valence_top_at": "Γ", "conduction_bottom_at": "Γ", "least_direct_gap_eV": 5.35}, "ground_state": {"method": "r²SCAN+rVV10", "program": "our DFT code", "energy_above_hull_meV_per_atom": 0, "band_gap_eV": 3.89, "magnetic_order_without_4f_moments": "none"}, "notes_on_the_results": {"notes": ["The remaining notes are on the crystal's structure and ground state.", "Tb's filled 4f level can really lie above the anions' bands, and narrow the gap greatly. Tb₂O₃'s measured optical gap is 3.8 eV (quoted by Gillen et al., arXiv:1208.0503), while in our test HSE06 gave 5.1 with Tb's 4f shell frozen."]}, "run_times": {"this_property": ["Our DFT code, HSE06 single point with band energies (52 atoms, 12 k-points, bands at 6 k-points): 8.7 min on 16 vCPUs (AMD EPYC)."]}}